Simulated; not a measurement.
{"material": "Pd₂Si on BAs(001)", "family": "semiconductors under one contact", "design": {"semiconductor": "BAs", "face": "(001)", "contact": "Pd2Si"}, "name": "Pd₂Si on BAs(001)", "semiconductor": "BAs", "semiconductor_face": "(001)", "contact": "Pd2Si", "contact_structure": "Fe₂P type", "contact_space_group": "P-62m", "spin": "none, so any magnetic order is left out", "terminating_element": null, "segregated_element": null, "method": "Periodic cells of alternating semiconductor and contact, each with two interfaces and its own orientation of the contact, which takes the strain. The learned potential PET-MAD chose each cell's endings and arrangement. Our DFT code then relaxed all but the semiconductor's middle in r²SCAN (PAW, 480 eV). A barrier joins r²SCAN's Fermi level to the bulk's HSE06 band edges through the electrostatic potential in that middle, with spin–orbit coupling in the valence edge. It and the interface energy are means of the cell's two interfaces. The interface energy is against the bulk semiconductor and the strained contact, whose strain energy is the learned potential's, at the chemical potentials given, which are in the middle of any range that is left free, and against the pure element for any added atoms. That with no reservoir has each cell at the potentials that favour it least, of those that the two crystals allow. A relaxation has settled once its forces are under 0.12 eV/Å and the next step promises under 0.03 eV, or once they are under 0.35 eV/Å and two steps have gained under 0.03 eV.", "check_against_measurements": {"summary": "The calculated electron barriers were compared with 84 published values, for cleanly laid metals and a few silicides on 16 semiconductors, and their difference between two semiconductors under one contact was 0.42 eV off (root mean square), or 0.38 eV without two partly finished cases. Diamond, SiC, GaN and ZnO were then set aside, as their barriers had been 0.6 to 1.2 eV off in separate checks of changing the contact, and on the other eleven it was 0.30 eV off, against 0.58 eV for predicting none, with barriers that were 0.16 eV too low on average, and nearly 0.4 eV on ZnS, ZnTe and CdTe. The difference between two contacts on one III–V crystal was worse than predicting none, and so was that between two nitrides or other such compounds on Si or Ge. On Ge, counting a later comparison, six of the seven contacts that were calculated under 0.35 eV measure 0.49 to 0.60. The ordered alloys, InAs, GaSb, AlSb, AlP, BP, BAs, BeTe, CdSe, the polar faces of CdS, compound contacts on any of these but Si and Ge, hole barriers, interface energies and the effect of changing the face are unchecked.", "properties": {"electron barrier": {"bar": "missed, with an error in a change of 0.42 eV, against a bar of 0.40 and 1.50 for predicting no change, once two partly finished cases are counted", "least_change_taken_as_resolved": "0.45 eV"}}, "failed": {"a barrier's change between two contacts on one III–V crystal": "an error in a change of 0.22 eV, against a bar of 0.40 and 0.17 for predicting no change", "a barrier's change between two nitrides or other such compounds on Si or Ge": "an error in a change of 0.36 eV, against a bar of 0.40 and 0.26 for predicting no change"}}, "notes": ["arsenic's chemical potential is against its layers as r²SCAN relaxed them, which lie much further apart than in grey arsenic", "every interface is clean and at 0 K; the search lets the outer 3 to 4 Å of each crystal mix, which for a reactive metal can take up most or all of the contact, as that may be only 11 Å thick", "the search is short and can miss the lowest arrangement, and the barriers have no image lowering or band bending", "the k-mesh is shifted to leave out the zone's centre, so states at a band's very edge aren't sampled; a negative barrier means that the Fermi level lies in the band, and its size is rough", "VASP supplied the band edges' small steps from the k-mesh to the true extrema, and the spin–orbit shift"], "caution": "Some of these results are doubtful; see the notes after them.", "electron_barrier_eV": 1.54, "hole_barrier_eV": 0.22, "hse06_band_gap_eV": 1.76, "interface_energy_J_per_m2": 0.82, "interface_energy_with_no_reservoir_J_per_m2": 1.27, "values_are": "means over the cells", "cells_without_a_result": 0, "barrier_standard_error_eV": 0.1, "barrier_standard_error_is": "from the 0.14 eV by which such a contact's cells usually scatter", "chemical_potentials_against_the_elements_eV": {"B": -0.1, "As": -0.1, "Pd": -0.52, "Si": -1.04}, "cells": [{"contact_face": "(10-10)", "contact_strains_percent": [4.6, -3.3], "area_angstrom2": 45.8, "formula": "As36B32Pd26Si11", "electron_barrier_eV": 1.52, "hole_barrier_eV": 0.24, "interface_energy_J_per_m2": 0.83, "rough_electron_barriers_at_the_semiconductors_upper_and_lower_faces_from_the_field_in_its_middle_eV": [1.45, 1.6], "k_mesh": [4, 4, 1], "largest_force_eV_per_angstrom": 0.073, "relaxation_settled": true, "thickest_mixed_layer_angstrom": 0.0, "contact_atoms": 37, "contact_atoms_over_3.6_angstrom_from_the_semiconductors": 24, "structure_from_the_learned_potential": {"lattice_angstrom": [[6.769, 0.0, 0.0], [0.0, 6.769, 0.0], [2.607, -1.705, 33.185]], "species": ["Pd", "Pd", "Pd", "Pd", "Si", "Si", "Si", "Pd", "Pd", "Pd", "Pd", "As", "As", "As", "As", "B", "B", "B", "B", "As", "As", "As", "As", "B", "B", "B", "B", "As", "As", "As", "As", "B", "B", "B", "B", "As", "As", "As", "As", "B", "B", "B", "B", "As", "As", "As", "As", "B", "B", "B", "B", "As", "As", "As", "As", "B", "B", "B", "B", "As", "As", "As", "As", "B", "B", "B", "B", "As", "As", "As", "As", "B", "B", "B", "B", "As", "As", "As", "As", "Pd", "Pd", "Pd", "Pd", "Si", "Si", "Pd", "Pd", "Pd", "Pd", "Pd", "Pd", "Si", "Si", "Pd", "Pd", "Si", "Si", "Pd", "Pd", "Pd", "Pd", "Si", "Si", "Pd", "Pd"], "cartesian_positions_angstrom": [[2.047, 3.397, -13.16], [2.021, 6.786, -12.82], [6.407, 5.009, -12.967], [6.472, 1.772, -12.894], [4.652, 3.357, -13.01], [4.762, 0.029, -12.63], [1.412, 4.915, -11.377], [3.958, 1.84, -11.358], [3.761, 4.909, -11.335], [6.609, 6.71, -10.762], [6.486, 3.423, -10.668], [6.749, 1.65, -9.02], [3.394, 1.286, -8.977], [3.406, 5.52, -8.937], [6.751, 5.109, -8.93], [1.692, 1.646, -7.824], [1.707, 5.127, -7.786], [5.067, 1.634, -7.782], [5.06, 5.134, -7.741], [1.722, 3.38, -6.653], [5.047, 3.376, -6.634], [1.668, 0.011, -6.541], [5.106, 0.011, -6.51], [3.382, 3.382, -5.399], [3.381, 6.775, -5.364], [0.001, 3.386, -5.44], [0.007, 6.774, -5.33], [3.382, 5.072, -4.19], [3.382, 1.702, -4.185], [0.004, 5.065, -4.19], [0.003, 1.711, -4.187], [5.077, 1.692, -2.992], [5.077, 5.077, -2.992], [1.692, 1.692, -2.992], [1.692, 5.077, -2.992], [5.077, 3.384, -1.795], [5.077, 6.769, -1.795], [1.692, 3.384, -1.795], [1.692, 6.769, -1.795], [0.0, 6.769, -0.598], [0.0, 3.384, -0.598], [3.384, 6.769, -0.598], [3.384, 3.384, -0.598], [0.0, 1.692, 0.598], [0.0, 5.077, 0.598], [3.384, 1.692, 0.598], [3.384, 5.077, 0.598], [1.692, 5.077, 1.795], [1.692, 1.692, 1.795], [5.077, 5.077, 1.795], [5.077, 1.692, 1.795], [1.692, 6.769, 2.992], [1.692, 3.384, 2.992], [5.077, 6.769, 2.992], [5.077, 3.384, 2.992], [3.374, 3.382, 4.182], [3.374, 6.768, 4.182], [0.009, 3.381, 4.194], [0.009, 6.768, 4.195], [3.369, 5.075, 5.373], [3.368, 1.691, 5.376], [0.018, 5.074, 5.394], [0.017, 1.691, 5.397], [5.063, 1.689, 6.536], [5.063, 5.074, 6.532], [1.708, 5.073, 6.625], [1.706, 1.688, 6.63], [5.05, 6.764, 7.705], [5.051, 3.383, 7.704], [1.722, 3.385, 7.859], [1.72, 6.762, 7.859], [6.695, 6.756, 8.916], [6.696, 3.388, 8.916], [3.468, 6.763, 9.04], [3.47, 3.381, 9.04], [6.591, 1.688, 10.039], [6.56, 5.072, 10.071], [3.603, 5.073, 10.271], [3.613, 1.688, 10.273], [1.552, 5.068, 11.738], [1.557, 1.684, 11.709], [5.485, 1.684, 12.213], [5.512, 5.069, 12.351], [0.523, 3.341, 13.0], [0.527, 6.793, 13.001], [3.202, 3.344, 13.234], [3.202, 6.788, 13.233], [5.713, 3.241, 14.73], [5.713, 6.889, 14.731], [1.24, 5.065, 14.713], [1.332, 1.681, 14.842], [4.054, 5.066, 14.604], [3.856, 1.682, 14.796], [3.046, 3.481, 16.217], [3.056, 6.65, 16.215], [0.565, 3.45, 16.599], [0.559, 6.678, 16.591], [5.307, 5.058, 16.822], [5.106, 1.683, 17.08], [1.898, 5.087, 18.158], [1.675, 1.661, 17.942], [3.982, 3.53, 18.444], [3.931, 6.638, 18.485], [6.44, 3.528, 18.864], [6.402, 6.602, 18.851]]}, "structure_relaxed_in_r2scan": {"lattice_angstrom": [[6.769, 0.0, 0.0], [0.0, 6.769, 0.0], [2.613, -1.712, 33.21]], "species": ["Pd", "Pd", "Pd", "Pd", "Si", "Si", "Si", "Pd", "Pd", "Pd", "Pd", "As", "As", "As", "As", "B", "B", "B", "B", "As", "As", "As", "As", "B", "B", "B", "B", "As", "As", "As", "As", "B", "B", "B", "B", "As", "As", "As", "As", "B", "B", "B", "B", "As", "As", "As", "As", "B", "B", "B", "B", "As", "As", "As", "As", "B", "B", "B", "B", "As", "As", "As", "As", "B", "B", "B", "B", "As", "As", "As", "As", "B", "B", "B", "B", "As", "As", "As", "As", "Pd", "Pd", "Pd", "Pd", "Si", "Si", "Pd", "Pd", "Pd", "Pd", "Pd", "Pd", "Si", "Si", "Pd", "Pd", "Si", "Si", "Pd", "Pd", "Pd", "Pd", "Si", "Si", "Pd", "Pd"], "cartesian_positions_angstrom": [[2.037, 3.421, -13.207], [1.971, 6.754, -12.875], [6.402, 4.992, -12.982], [6.488, 1.8, -12.885], [4.64, 3.363, -13.018], [4.806, 0.03, -12.674], [1.378, 4.88, -11.387], [3.859, 1.803, -11.429], [3.724, 4.911, -11.364], [6.606, 6.724, -10.784], [6.448, 3.409, -10.672], [6.769, 1.642, -9.015], [3.416, 1.312, -8.999], [3.401, 5.505, -8.949], [6.756, 5.125, -8.93], [1.704, 1.65, -7.832], [1.706, 5.127, -7.789], [5.084, 1.638, -7.791], [5.059, 5.125, -7.754], [1.721, 3.379, -6.646], [5.056, 3.373, -6.628], [1.671, 0.014, -6.547], [5.107, 0.012, -6.52], [3.384, 3.38, -5.402], [3.382, 6.775, -5.368], [0.006, 3.383, -5.435], [0.008, 6.77, -5.336], [3.383, 5.072, -4.194], [3.383, 1.698, -4.187], [0.004, 5.062, -4.19], [0.003, 1.708, -4.188], [5.077, 1.692, -2.992], [5.077, 5.077, -2.992], [1.692, 1.692, -2.992], [1.692, 5.077, -2.992], [5.077, 3.384, -1.795], [5.077, 6.769, -1.795], [1.692, 3.384, -1.795], [1.692, 6.769, -1.795], [0.0, 6.769, -0.598], [0.0, 3.384, -0.598], [3.384, 6.769, -0.598], [3.384, 3.384, -0.598], [0.0, 1.692, 0.598], [0.0, 5.077, 0.598], [3.384, 1.692, 0.598], [3.384, 5.077, 0.598], [1.692, 5.077, 1.795], [1.692, 1.692, 1.795], [5.077, 5.077, 1.795], [5.077, 1.692, 1.795], [1.692, 6.769, 2.992], [1.692, 3.384, 2.992], [5.077, 6.769, 2.992], [5.077, 3.384, 2.992], [3.372, 3.383, 4.182], [3.372, 6.769, 4.182], [0.009, 3.384, 4.191], [0.009, 6.768, 4.191], [3.362, 5.076, 5.372], [3.361, 1.691, 5.375], [0.011, 5.076, 5.391], [0.01, 1.691, 5.391], [5.06, 1.691, 6.53], [5.058, 5.075, 6.527], [1.698, 5.075, 6.623], [1.693, 1.691, 6.625], [5.04, 6.766, 7.7], [5.041, 3.385, 7.699], [1.703, 3.385, 7.849], [1.703, 6.765, 7.849], [6.677, 6.756, 8.936], [6.678, 3.394, 8.935], [3.452, 6.766, 9.021], [3.452, 3.385, 9.02], [6.537, 1.691, 10.067], [6.495, 5.074, 10.11], [3.608, 5.075, 10.236], [3.629, 1.692, 10.247], [1.574, 5.071, 11.72], [1.581, 1.679, 11.676], [5.553, 1.681, 12.344], [5.628, 5.069, 12.526], [0.595, 3.32, 13.072], [0.588, 6.814, 13.072], [3.217, 3.343, 13.243], [3.217, 6.793, 13.25], [5.761, 3.253, 14.796], [5.758, 6.876, 14.799], [1.316, 5.07, 14.735], [1.369, 1.684, 14.892], [4.101, 5.065, 14.626], [3.925, 1.685, 14.795], [3.067, 3.462, 16.231], [3.082, 6.677, 16.228], [0.592, 3.496, 16.635], [0.583, 6.626, 16.638], [5.27, 5.058, 16.863], [5.061, 1.685, 17.128], [1.917, 5.099, 18.183], [1.588, 1.66, 17.918], [3.987, 3.522, 18.46], [3.94, 6.64, 18.504], [6.456, 3.529, 18.881], [6.405, 6.599, 18.887]]}}, {"contact_face": "(10-11)", "contact_strains_percent": [4.6, 2.4], "area_angstrom2": 45.8, "formula": "As37B32Pd28Si12", "electron_barrier_eV": 1.56, "hole_barrier_eV": 0.2, "interface_energy_J_per_m2": 0.82, "k_mesh": [4, 4, 1], "largest_force_eV_per_angstrom": 0.069, "relaxation_settled": true, "thickest_mixed_layer_angstrom": 1.0, "contact_atoms": 40, "contact_atoms_over_3.6_angstrom_from_the_semiconductors": 25, "structure_from_the_learned_potential": {"lattice_angstrom": [[-6.769, 0.0, 0.0], [-3.384, -6.769, 0.0], [2.325, -1.203, 34.604]], "species": ["Si", "Pd", "Pd", "Si", "Si", "Pd", "As", "Pd", "Pd", "Pd", "Pd", "As", "As", "As", "As", "B", "B", "B", "B", "As", "As", "As", "As", "B", "B", "B", "B", "As", "As", "As", "As", "B", "B", "B", "B", "As", "As", "As", "As", "B", "B", "B", "B", "As", "As", "As", "As", "B", "B", "B", "B", "As", "As", "As", "As", "B", "B", "B", "B", "As", "As", "As", "As", "B", "B", "B", "B", "As", "As", "As", "As", "B", "B", "B", "B", "As", "As", "As", "As", "Pd", "Pd", "Pd", "Pd", "Si", "Si", "Pd", "Si", "Pd", "Pd", "Pd", "Pd", "Pd", "Si", "Si", "Pd", "Si", "Pd", "Pd", "Pd", "Pd", "Pd", "Si", "Si", "Pd", "Si", "Pd", "Pd", "Pd", "Pd"], "cartesian_positions_angstrom": [[-5.089, -0.765, -13.556], [-2.654, -1.546, -13.32], [-4.345, -4.106, -13.062], [-8.515, -3.808, -12.634], [-5.043, -6.278, -12.251], [-9.362, -5.994, -11.867], [-5.152, -2.255, -11.558], [-6.556, -4.352, -11.328], [-7.541, -1.665, -11.286], [-3.428, -0.284, -10.79], [-3.092, -3.404, -10.605], [-6.768, -5.257, -9.038], [-3.345, -5.36, -8.991], [-6.819, -1.213, -8.954], [-3.364, -1.705, -8.863], [-5.079, -5.14, -7.825], [-8.438, -5.135, -7.801], [-5.113, -1.642, -7.79], [-1.673, -1.618, -7.721], [-5.103, -3.395, -6.662], [-8.434, -3.392, -6.639], [-8.449, -6.763, -6.532], [-5.089, -6.744, -6.513], [-6.766, 0.009, -5.354], [-3.389, 0.002, -5.337], [-6.767, -3.399, -5.405], [-3.387, -3.381, -5.441], [-3.383, -5.06, -4.192], [-6.77, -5.068, -4.177], [-6.766, -1.702, -4.192], [-3.384, -1.705, -4.192], [-5.077, -1.692, -2.992], [-1.692, -1.692, -2.992], [-5.077, -5.077, -2.992], [-8.461, -5.077, -2.992], [-5.077, 0.0, -1.795], [-1.692, 0.0, -1.795], [-5.077, -3.384, -1.795], [-8.461, -3.384, -1.795], [-3.384, -3.384, -0.598], [-6.769, -3.384, -0.598], [-6.769, 0.0, -0.598], [-3.384, 0.0, -0.598], [-3.384, -1.692, 0.598], [-6.769, -1.692, 0.598], [-3.384, -5.077, 0.598], [-6.769, -5.077, 0.598], [-8.461, -5.077, 1.795], [-5.077, -5.077, 1.795], [-5.077, -1.692, 1.795], [-1.692, -1.692, 1.795], [-8.461, -3.384, 2.992], [-5.077, -3.384, 2.992], [-5.077, 0.0, 2.992], [-1.692, 0.0, 2.992], [-3.384, -0.001, 4.185], [-6.771, -0.002, 4.184], [-3.386, -3.383, 4.191], [-6.768, -3.389, 4.188], [-6.775, -5.084, 5.388], [-3.377, -5.08, 5.383], [-3.385, -1.684, 5.388], [-6.772, -1.694, 5.378], [-5.074, -5.089, 6.563], [-5.087, -1.654, 6.574], [-1.688, -1.728, 6.582], [-8.463, -5.075, 6.602], [-5.087, -3.36, 7.704], [-1.674, -0.042, 7.752], [-1.702, -3.407, 7.833], [-8.473, -6.737, 7.837], [-3.337, -0.016, 8.954], [-6.714, -3.37, 8.96], [-3.47, -3.389, 8.959], [-3.425, -6.761, 9.049], [-6.402, -5.091, 10.066], [-3.421, -1.711, 10.159], [-3.85, -5.029, 10.198], [-6.715, -1.705, 10.22], [-1.723, -2.364, 11.746], [-5.018, -1.639, 12.027], [-7.633, -5.382, 12.13], [-3.65, -4.266, 12.594], [-6.03, -3.962, 13.1], [-9.56, -6.422, 13.246], [-5.296, -6.446, 13.406], [-2.76, -2.152, 13.858], [-6.939, -1.904, 14.018], [-8.331, -4.307, 14.56], [-4.312, -0.438, 14.613], [-4.652, -3.318, 15.095], [-3.583, -5.985, 15.575], [-6.05, -5.588, 15.649], [-5.983, -1.391, 16.17], [-2.006, -1.396, 16.133], [-2.671, -3.952, 16.743], [-6.921, -3.579, 16.845], [-8.034, -6.21, 17.221], [-4.226, -2.221, 17.691], [-4.712, -5.014, 17.926], [-6.989, -0.848, 18.301], [-2.638, -0.489, 18.459], [-6.072, -3.048, 19.08], [-1.92, -3.105, 19.029], [-9.444, -5.537, 19.243], [-6.884, -5.3, 19.612], [-4.887, -1.07, 20.191], [-4.304, -3.904, 20.569], [-1.333, -0.044, 20.799]]}, "structure_relaxed_in_r2scan": {"lattice_angstrom": [[-6.769, 0.0, 0.0], [-3.384, -6.769, 0.0], [2.301, -1.13, 34.648]], "species": ["Si", "Pd", "Pd", "Si", "Si", "Pd", "As", "Pd", "Pd", "Pd", "Pd", "As", "As", "As", "As", "B", "B", "B", "B", "As", "As", "As", "As", "B", "B", "B", "B", "As", "As", "As", "As", "B", "B", "B", "B", "As", "As", "As", "As", "B", "B", "B", "B", "As", "As", "As", "As", "B", "B", "B", "B", "As", "As", "As", "As", "B", "B", "B", "B", "As", "As", "As", "As", "B", "B", "B", "B", "As", "As", "As", "As", "B", "B", "B", "B", "As", "As", "As", "As", "Pd", "Pd", "Pd", "Pd", "Si", "Si", "Pd", "Si", "Pd", "Pd", "Pd", "Pd", "Pd", "Si", "Si", "Pd", "Si", "Pd", "Pd", "Pd", "Pd", "Pd", "Si", "Si", "Pd", "Si", "Pd", "Pd", "Pd", "Pd"], "cartesian_positions_angstrom": [[-5.058, -0.761, -13.696], [-2.677, -1.559, -13.386], [-4.309, -4.116, -13.051], [-8.477, -3.794, -12.619], [-5.025, -6.309, -12.288], [-9.288, -6.019, -12.027], [-5.119, -2.206, -11.601], [-6.504, -4.37, -11.356], [-7.539, -1.677, -11.356], [-3.393, -0.3, -10.824], [-3.065, -3.393, -10.624], [-6.78, -5.284, -9.028], [-3.36, -5.317, -8.956], [-6.84, -1.21, -8.979], [-3.374, -1.7, -8.848], [-5.091, -5.136, -7.813], [-8.448, -5.127, -7.79], [-5.133, -1.641, -7.804], [-1.677, -1.617, -7.723], [-5.121, -3.392, -6.65], [-8.437, -3.39, -6.628], [-8.455, -6.767, -6.535], [-5.086, -6.744, -6.506], [-6.765, 0.01, -5.348], [-3.392, 0.002, -5.34], [-6.773, -3.392, -5.395], [-3.394, -3.381, -5.441], [-3.384, -5.06, -4.194], [-6.774, -5.069, -4.178], [-6.768, -1.698, -4.188], [-3.386, -1.706, -4.194], [-5.077, -1.692, -2.992], [-1.692, -1.692, -2.992], [-5.077, -5.077, -2.992], [-8.461, -5.077, -2.992], [-5.077, 0.0, -1.795], [-1.692, 0.0, -1.795], [-5.077, -3.384, -1.795], [-8.461, -3.384, -1.795], [-3.384, -3.384, -0.598], [-6.769, -3.384, -0.598], [-6.769, 0.0, -0.598], [-3.384, 0.0, -0.598], [-3.384, -1.692, 0.598], [-6.769, -1.692, 0.598], [-3.384, -5.077, 0.598], [-6.769, -5.077, 0.598], [-8.461, -5.077, 1.795], [-5.077, -5.077, 1.795], [-5.077, -1.692, 1.795], [-1.692, -1.692, 1.795], [-8.461, -3.384, 2.992], [-5.077, -3.384, 2.992], [-5.077, 0.0, 2.992], [-1.692, 0.0, 2.992], [-3.383, -0.0, 4.185], [-6.771, 0.001, 4.185], [-3.387, -3.382, 4.19], [-6.766, -3.387, 4.187], [-6.772, -5.084, 5.384], [-3.379, -5.077, 5.382], [-3.383, -1.686, 5.385], [-6.771, -1.693, 5.375], [-5.075, -5.088, 6.562], [-5.084, -1.653, 6.57], [-1.686, -1.725, 6.58], [-8.46, -5.073, 6.596], [-5.085, -3.36, 7.7], [-1.671, -0.039, 7.751], [-1.694, -3.403, 7.824], [-8.471, -6.737, 7.82], [-3.344, -0.007, 8.952], [-6.705, -3.371, 8.971], [-3.461, -3.391, 8.954], [-3.415, -6.763, 9.043], [-6.395, -5.089, 10.088], [-3.448, -1.702, 10.134], [-3.813, -5.032, 10.186], [-6.716, -1.699, 10.228], [-1.791, -2.222, 11.765], [-4.988, -1.586, 12.058], [-7.654, -5.392, 12.136], [-3.616, -4.252, 12.594], [-6.021, -4.018, 13.096], [-9.547, -6.403, 13.305], [-5.291, -6.427, 13.455], [-2.733, -2.221, 13.915], [-6.939, -1.962, 14.009], [-8.315, -4.386, 14.589], [-4.292, -0.493, 14.666], [-4.638, -3.32, 15.086], [-3.622, -5.982, 15.596], [-6.094, -5.604, 15.672], [-6.004, -1.389, 16.16], [-1.972, -1.418, 16.15], [-2.685, -3.936, 16.711], [-6.913, -3.586, 16.848], [-8.087, -6.189, 17.25], [-4.229, -2.196, 17.681], [-4.68, -4.998, 17.991], [-7.014, -0.9, 18.31], [-2.654, -0.44, 18.432], [-6.067, -3.068, 19.092], [-1.943, -3.163, 19.008], [-9.464, -5.579, 19.326], [-6.9, -5.295, 19.648], [-4.946, -1.062, 20.187], [-4.291, -3.848, 20.611], [-1.296, 0.037, 20.768]]}}], "notes_on_the_results": {"notes": ["in cells 1 and 2 the two interfaces together are rich in the semiconductor's anions, as the search could choose among a face's endings and add atoms; a real contact with fewer to draw on could have another barrier", "at hole barriers under 0.23 eV the Fermi level is inside r²SCAN's own valence band, whose holes may hold the barrier up", "the search could add or remove atoms at the chemical potentials given, as if from a reservoir, and the interface energy includes what that gained; had the two crystals been their only source, with pure elements left over, the same cells would give 1.27 J/m², or less if those elements reacted in turn"]}, "run_times": ["structure search with the learned potential PET-MAD, 2 runs (105 to 109 atoms): 403 to 428 s each on 16 vCPUs (Intel Xeon).", "r²SCAN relaxation in our DFT code, 2 runs (105 to 109 atoms): 131 to 134 s each on 16 vCPUs (AMD EPYC).", "r²SCAN single point in our DFT code (105 atoms): 251 s on 16 vCPUs (AMD EPYC).", "r²SCAN single point in our DFT code (109 atoms): 107 s on 16 vCPUs (AMD EPYC)."]}